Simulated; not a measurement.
{"formula": "AuSn4", "space_group": "Ccce", "property": "shifts of the vibrations at Γ with pressure", "method": {"name": "harmonic modes at Γ, from force constants by perturbation theory in r²SCAN, in cells with 2% less and more volume, with the shape and atoms relaxed", "program": "The DFT code, with our own scripts for the modes and their slopes", "known_error": "In our only test on a metal, Sb, the slope was nearly twice the measured one, while in 14 insulators without moments, half of 62 measured slopes, all under 10 cm⁻¹ per GPa, were met within 0.4."}, "notes": ["A Grüneisen parameter is −d ln ν/d ln V, and a slope is that times the frequency over the bulk modulus, both at zero pressure and 0 K.", "Under 50 cm⁻¹ neither a Grüneisen parameter nor a slope counts as a value, since a small error in the forces can change them much.", "In our tests, two codes' Grüneisen parameters differed by up to 0.15 for lines above 170 cm⁻¹, and mostly by up to 0.4 for those from 90 to 150, and none under 90 was compared. For a line near 90 cm⁻¹ that pressure softens fast, they were −5.9 and −4.4.", "The k-points can move a metal's low modes far: in our tests a denser mesh raised one by half in one metal, and made a large imaginary one real in another.", "The values leave out spin–orbit coupling.", "The remaining notes are on the crystal's structure and ground state.", "r²SCAN puts grey tin, the reference for Sn, about 0.1 eV per atom too far below white tin, the metal (against the real difference in Mehl et al., arXiv:2010.07168). So a metal's formation energy can be about 0.1 eV too high for each Sn atom, as our fit to measured intermetallics also finds, with a wide scatter. That changes its energy above the hull only where elemental Sn is a competing phase."], "caution": "Some of these results are doubtful; see the notes after them.", "structure": {"origin_choice": 2, "cell": {"a": 6.577, "b": 11.853, "c": 6.538}, "sites": [["Au", "4a", 0, 0.25, 0.25], ["Sn", "16i", 0.1647, 0.1194, 0.5852]], "relaxed_in": "r²SCAN", "starting_structure": "a measured one from the Crystallography Open Database"}, "values": {"highest_mode_slope_cm-1_per_GPa": 5.8, "highest_mode_gruneisen_parameter": 2.6, "least_gruneisen_parameter_of_modes_from_50_cm-1": 1.6, "modes": [{"frequency_cm-1": 32, "symmetry": "B3g", "allowed_in": "Raman", "gruneisen_parameter": null, "slope_cm-1_per_GPa": null, "kinetic_energy_and_motion": "Sn 99%"}, {"frequency_cm-1": 39, "symmetry": "B2g", "allowed_in": "Raman", "gruneisen_parameter": null, "slope_cm-1_per_GPa": null, "kinetic_energy_and_motion": "Au 67%, Sn 33%"}, {"frequency_cm-1": 44, "symmetry": "B3u", "allowed_in": "infrared", "gruneisen_parameter": null, "slope_cm-1_per_GPa": null, "kinetic_energy_and_motion": "Sn 82%, Au 18%"}, {"frequency_cm-1": 46, "symmetry": "B1g", "allowed_in": "Raman", "gruneisen_parameter": null, "slope_cm-1_per_GPa": null, "kinetic_energy_and_motion": "Sn 79%, Au 21%"}, {"frequency_cm-1": 54, "symmetry": "B3g", "allowed_in": "Raman", "gruneisen_parameter": 1.6, "slope_cm-1_per_GPa": 1.4, "kinetic_energy_and_motion": "Au 61%, Sn 39%"}, {"frequency_cm-1": 59, "symmetry": "B2g", "allowed_in": "Raman", "gruneisen_parameter": 1.6, "slope_cm-1_per_GPa": 1.6, "kinetic_energy_and_motion": "Sn 97%"}, {"frequency_cm-1": 61, "symmetry": "B3u", "allowed_in": "infrared", "gruneisen_parameter": 2.5, "slope_cm-1_per_GPa": 2.5, "kinetic_energy_and_motion": "Sn 90%"}, {"frequency_cm-1": 62, "symmetry": "B1u", "allowed_in": "infrared", "gruneisen_parameter": 2.6, "slope_cm-1_per_GPa": 2.7, "kinetic_energy_and_motion": "Sn 80%, Au 20%"}, {"frequency_cm-1": 67, "symmetry": "B2u", "allowed_in": "infrared", "gruneisen_parameter": 2.6, "slope_cm-1_per_GPa": 2.9, "kinetic_energy_and_motion": "Sn 88%"}, {"frequency_cm-1": 69, "symmetry": "Ag", "allowed_in": "Raman", "gruneisen_parameter": 2.1, "slope_cm-1_per_GPa": 2.4, "kinetic_energy_and_motion": "Sn 100%"}, {"frequency_cm-1": 70, "symmetry": "B1g", "allowed_in": "Raman", "gruneisen_parameter": 2.2, "slope_cm-1_per_GPa": 2.5, "kinetic_energy_and_motion": "Sn 58%, Au 42%"}, {"frequency_cm-1": 72, "symmetry": "B2u", "allowed_in": "infrared", "gruneisen_parameter": 1.9, "slope_cm-1_per_GPa": 2.3, "kinetic_energy_and_motion": "Sn 64%, Au 36%"}, {"frequency_cm-1": 78, "symmetry": "B3g", "allowed_in": "Raman", "gruneisen_parameter": 2.8, "slope_cm-1_per_GPa": 3.5, "kinetic_energy_and_motion": "Sn 98%"}, {"frequency_cm-1": 90, "symmetry": "B1g", "allowed_in": "Raman", "gruneisen_parameter": 2.8, "slope_cm-1_per_GPa": 4.1, "kinetic_energy_and_motion": "Sn 81%, Au 19%"}, {"frequency_cm-1": 95, "symmetry": "Au", "allowed_in": "neither Raman nor infrared", "gruneisen_parameter": 2.8, "slope_cm-1_per_GPa": 4.3, "kinetic_energy_and_motion": "Sn 100%"}, {"frequency_cm-1": 100, "symmetry": "B1u", "allowed_in": "infrared", "gruneisen_parameter": 2.0, "slope_cm-1_per_GPa": 3.3, "kinetic_energy_and_motion": "Sn 66%, Au 34%"}, {"frequency_cm-1": 109, "symmetry": "Ag", "allowed_in": "Raman", "gruneisen_parameter": 2.6, "slope_cm-1_per_GPa": 4.6, "kinetic_energy_and_motion": "Sn 100%"}, {"frequency_cm-1": 111, "symmetry": "B3g", "allowed_in": "Raman", "gruneisen_parameter": 1.9, "slope_cm-1_per_GPa": 3.5, "kinetic_energy_and_motion": "Sn 65%, Au 35%"}, {"frequency_cm-1": 114, "symmetry": "B3u", "allowed_in": "infrared", "gruneisen_parameter": 2.0, "slope_cm-1_per_GPa": 3.7, "kinetic_energy_and_motion": "Sn 58%, Au 42%"}, {"frequency_cm-1": 116, "symmetry": "B2g", "allowed_in": "Raman", "gruneisen_parameter": 2.4, "slope_cm-1_per_GPa": 4.6, "kinetic_energy_and_motion": "Sn 77%, Au 23%"}, {"frequency_cm-1": 117, "symmetry": "B2u", "allowed_in": "infrared", "gruneisen_parameter": 2.2, "slope_cm-1_per_GPa": 4.3, "kinetic_energy_and_motion": "Sn 78%, Au 22%"}, {"frequency_cm-1": 120, "symmetry": "Au", "allowed_in": "neither Raman nor infrared", "gruneisen_parameter": 2.3, "slope_cm-1_per_GPa": 4.5, "kinetic_energy_and_motion": "Sn 100%"}, {"frequency_cm-1": 124, "symmetry": "Ag", "allowed_in": "Raman", "gruneisen_parameter": 2.9, "slope_cm-1_per_GPa": 5.8, "kinetic_energy_and_motion": "Sn 100%"}, {"frequency_cm-1": 125, "symmetry": "B2g", "allowed_in": "Raman", "gruneisen_parameter": 2.4, "slope_cm-1_per_GPa": 5.0, "kinetic_energy_and_motion": "Sn 93%"}, {"frequency_cm-1": 129, "symmetry": "B1u", "allowed_in": "infrared", "gruneisen_parameter": 2.8, "slope_cm-1_per_GPa": 5.9, "kinetic_energy_and_motion": "Sn 84%, Au 16%"}, {"frequency_cm-1": 130, "symmetry": "B1g", "allowed_in": "Raman", "gruneisen_parameter": 2.6, "slope_cm-1_per_GPa": 5.6, "kinetic_energy_and_motion": "Sn 83%, Au 17%"}, {"frequency_cm-1": 137, "symmetry": "Au", "allowed_in": "neither Raman nor infrared", "gruneisen_parameter": 2.6, "slope_cm-1_per_GPa": 5.8, "kinetic_energy_and_motion": "Sn 100%"}], "bulk_modulus_GPa": 61, "percent_change_of_axes_for_1_percent_of_volume": {"a": 0.32, "b": 0.34, "c": 0.34}}, "ground_state": {"method": "r²SCAN", "program": "dft", "energy_above_hull_meV_per_atom": 85, "magnetic_order": "none"}, "notes_on_the_results": {"notes": ["If it's really a metal, free electrons largely hide the infrared lines.", "A separate calculation of its harmonic spectrum, by frozen waves, found no imaginary mode at its own wavevectors.", "The remaining notes are on the crystal's structure and ground state.", "The crystal's relaxation began in space group Aea2 with 10 atoms in the primitive cell, and ended within 0.03 Å of the higher symmetry of space group Ccce."]}, "run_times": {"this_property": ["r²SCAN relaxation in a fixed cell, 8 runs (10 atoms, 360 k-points): from 14 s (2 steps) to 71 s (4 steps) on 16 vCPUs (AMD EPYC), summing to 3.2 min.", "r²SCAN DFPT Γ-point phonons with their ground state, 3 runs (10 atoms, 360 k-points): 19 to 24 min each on 16 vCPUs (AMD EPYC), summing to 64 min.", "Together these used 18 vCPU-hours."]}}